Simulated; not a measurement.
{"series": "Ions by the loss of H from NHX, in the gas", "what_changes": "the ligand X", "about": "These values are gathered from the members' own records, and the series may have further members that aren't given here. A pair of members is compared in the methods that have both. The methods disagree on it if two put it in opposite orders, each by more than any stated margin, and it's otherwise too close to tell if one is within that margin. Signs are counted likewise. A percentage is null where the mean size is within the margin. Agreement between methods doesn't show that they're right.", "quantities": [{"quantity": "the threshold at 0 K of dissociative attachment, with the electron on what is lost, in eV", "methods_and_checks": ["A threshold is the least energy that an electron has to bring for the parts at rest, with no barrier or resonance calculated, and a negative one means that the step gives out energy. Single points in PySCF, in a triple-zeta basis with diffuse functions (quadruple zeta for CCSD(T)), on ωB97X-D3(BJ) structures, with a shared spin–orbit shift and, unless the value is vertical, zero-point energy. A member may never have been made. Each ion has the lowest form that any start reached. Other isomers weren't searched for, and may lie lower. Thresholds of attachment aren't checked against measurements."], "members": [{"member": "e⁻ + NH2 → NH + H⁻ (X = H)", "ωB97M-V": 3.19, "PBE0-D3(BJ)": 3.32, "r²SCAN-D4": 3.28, "B2GP-PLYP-D3(BJ)": 3.38, "CCSD(T)": 3.22}, {"member": "e⁻ + NHF → NF + H⁻ (X = F)", "ωB97M-V": 2.42, "PBE0-D3(BJ)": 2.5, "r²SCAN-D4": 2.38, "B2GP-PLYP-D3(BJ)": 2.56, "CCSD(T)": 2.43}, {"member": "e⁻ + NHCl → NCl + H⁻ (X = Cl)", "ωB97M-V": 2.55, "PBE0-D3(BJ)": 2.63, "r²SCAN-D4": 2.5, "B2GP-PLYP-D3(BJ)": 2.71, "CCSD(T)": 2.57}, {"member": "e⁻ + NHBr → NBr + H⁻ (X = Br)", "ωB97M-V": 2.67, "PBE0-D3(BJ)": 2.76, "r²SCAN-D4": 2.62, "B2GP-PLYP-D3(BJ)": 2.83, "CCSD(T)": 2.68}], "agreement": {"margin": 0.05, "all methods": {"on_each_member's_sign": {"agree": 4, "disagree": 0}, "on_each_pair's_order": {"agree": 6, "disagree": 0}}, "PBE0-D3(BJ) against ωB97M-V": {"on_each_member's_sign": {"agree": 4, "disagree": 0}, "on_each_pair's_order": {"agree": 6, "disagree": 0}, "mean_difference": 0.095, "mean_absolute_difference_as_percent_of_the_mean_size": 3.5, "mean_absolute_difference_in_changes_between_members_as_percent_of_their_mean_size": 6.6}, "r²SCAN-D4 against ωB97M-V": {"on_each_member's_sign": {"agree": 4, "disagree": 0}, "on_each_pair's_order": {"agree": 6, "disagree": 0}, "mean_difference": -0.0125, "mean_absolute_difference_as_percent_of_the_mean_size": 2.1, "mean_absolute_difference_in_changes_between_members_as_percent_of_their_mean_size": 17.7}, "B2GP-PLYP-D3(BJ) against ωB97M-V": {"on_each_member's_sign": {"agree": 4, "disagree": 0}, "on_each_pair's_order": {"agree": 6, "disagree": 0}, "mean_difference": 0.163, "mean_absolute_difference_as_percent_of_the_mean_size": 6.0, "mean_absolute_difference_in_changes_between_members_as_percent_of_their_mean_size": 6.2}, "CCSD(T) against ωB97M-V": {"on_each_member's_sign": {"agree": 4, "disagree": 0}, "on_each_pair's_order": {"agree": 6, "disagree": 0}, "mean_difference": 0.0175, "mean_absolute_difference_as_percent_of_the_mean_size": 0.6, "mean_absolute_difference_in_changes_between_members_as_percent_of_their_mean_size": 2.9}}}, {"quantity": "the threshold at 0 K of dissociative ionisation, in eV", "methods_and_checks": ["A threshold is the least energy that an electron has to bring for the parts at rest, with no barrier or resonance calculated, and a negative one means that the step gives out energy. Single points in PySCF, in a triple-zeta basis with diffuse functions (quadruple zeta for CCSD(T)), on ωB97X-D3(BJ) structures, with a shared spin–orbit shift and, unless the value is vertical, zero-point energy. A member may never have been made. Each ion has the lowest form that any start reached. Other isomers weren't searched for, and may lie lower. The check that follows covers only the members that are marked as within it. On 16 measured thresholds of dissociative ionisation (of halomethanes, three hydrides and three carbonyls), ωB97M-V is off by a mean of 0.25 eV (2.1%), which passes the limit of 3% that was set beforehand, as do its trends."], "members": [{"member": "e⁻ + NH2 → NH⁺ + H + 2 e⁻ (X = H)", "note": "The methods disagree on the spin of NH⁺: the quartet is lower in PBE0-D3(BJ) and r²SCAN-D4, by up to 0.21 eV. The relaxed NH⁺ is taken as the doublet in every method. In the reference determinant of CCSD(T), NH⁺ is a mixture of spins (⟨S²⟩ is 1.07, against 0.75 for a pure doublet), which makes CCSD(T) less sure.", "ωB97M-V": 17.4, "PBE0-D3(BJ)": 17.6, "r²SCAN-D4": 17.59, "B2GP-PLYP-D3(BJ)": 17.41, "CCSD(T)": 17.42}, {"member": "e⁻ + NHF → NF⁺ + H + 2 e⁻ (X = F)", "ωB97M-V": 15.37, "PBE0-D3(BJ)": 15.46, "r²SCAN-D4": 15.52, "B2GP-PLYP-D3(BJ)": 15.37, "CCSD(T)": 15.35}, {"member": "e⁻ + NHCl → NCl⁺ + H + 2 e⁻ (X = Cl)", "ωB97M-V": 14.12, "PBE0-D3(BJ)": 14.22, "r²SCAN-D4": 14.21, "B2GP-PLYP-D3(BJ)": 14.07, "CCSD(T)": 14.05}, {"member": "e⁻ + NHBr → NBr⁺ + H + 2 e⁻ (X = Br)", "note": "In the reference determinant of B2GP-PLYP-D3(BJ), NBr⁺ is a mixture of spins (⟨S²⟩ is 1.01, against 0.75 for a pure doublet), which makes B2GP-PLYP-D3(BJ) less sure.", "ωB97M-V": 13.91, "PBE0-D3(BJ)": 13.95, "r²SCAN-D4": 13.92, "B2GP-PLYP-D3(BJ)": 13.95, "CCSD(T)": 13.75}], "agreement": {"margin": 0.05, "all methods": {"on_each_member's_sign": {"agree": 4, "disagree": 0}, "on_each_pair's_order": {"agree": 6, "disagree": 0}}, "PBE0-D3(BJ) against ωB97M-V": {"on_each_member's_sign": {"agree": 4, "disagree": 0}, "on_each_pair's_order": {"agree": 6, "disagree": 0}, "mean_difference": 0.108, "mean_absolute_difference_as_percent_of_the_mean_size": 0.7, "mean_absolute_difference_in_changes_between_members_as_percent_of_their_mean_size": 4.2}, "r²SCAN-D4 against ωB97M-V": {"on_each_member's_sign": {"agree": 4, "disagree": 0}, "on_each_pair's_order": {"agree": 6, "disagree": 0}, "mean_difference": 0.11, "mean_absolute_difference_as_percent_of_the_mean_size": 0.7, "mean_absolute_difference_in_changes_between_members_as_percent_of_their_mean_size": 5.1}, "B2GP-PLYP-D3(BJ) against ωB97M-V": {"on_each_member's_sign": {"agree": 4, "disagree": 0}, "on_each_pair's_order": {"agree": 6, "disagree": 0}, "mean_difference": 0.0, "mean_absolute_difference_as_percent_of_the_mean_size": 0.2, "mean_absolute_difference_in_changes_between_members_as_percent_of_their_mean_size": 2.4}, "CCSD(T) against ωB97M-V": {"on_each_member's_sign": {"agree": 4, "disagree": 0}, "on_each_pair's_order": {"agree": 6, "disagree": 0}, "mean_difference": -0.0575, "mean_absolute_difference_as_percent_of_the_mean_size": 0.4, "mean_absolute_difference_in_changes_between_members_as_percent_of_their_mean_size": 5.0}}}, {"quantity": "the threshold at 0 K of dissociative attachment, with the electron on what remains, in eV", "methods_and_checks": ["A threshold is the least energy that an electron has to bring for the parts at rest, with no barrier or resonance calculated, and a negative one means that the step gives out energy. Single points in PySCF, in a triple-zeta basis with diffuse functions (quadruple zeta for CCSD(T)), on ωB97X-D3(BJ) structures, with a shared spin–orbit shift and, unless the value is vertical, zero-point energy. A member may never have been made. Each ion has the lowest form that any start reached. Other isomers weren't searched for, and may lie lower. Thresholds of attachment aren't checked against measurements."], "members": [{"member": "e⁻ + NH2 → NH⁻ + H (X = H)", "ωB97M-V": 3.65, "PBE0-D3(BJ)": 3.68, "r²SCAN-D4": 3.66, "B2GP-PLYP-D3(BJ)": 3.64, "CCSD(T)": 3.63}, {"member": "e⁻ + NHF → NF⁻ + H (X = F)", "ωB97M-V": 2.93, "PBE0-D3(BJ)": 2.99, "r²SCAN-D4": 2.97, "B2GP-PLYP-D3(BJ)": 2.91, "CCSD(T)": 2.95}, {"member": "e⁻ + NHCl → NCl⁻ + H (X = Cl)", "note": "In ωB97M-V the form found of NCl⁻ lies 0.07 eV above N and Cl⁻, so it's at best metastable, and a loose complex of those would be lower.", "ωB97M-V": 2.63, "PBE0-D3(BJ)": 2.64, "r²SCAN-D4": 2.63, "B2GP-PLYP-D3(BJ)": 2.59, "CCSD(T)": 2.63}, {"member": "e⁻ + NHBr → NBr⁻ (as loosely held pieces) + H (X = Br)", "note": "NBr⁻ has 1 stretched or broken N–Br bond (2.95 Å). Without the long bond, its pieces are N (Hirshfeld charge -0.15) and Br (Hirshfeld charge -0.85). So this value isn't comparable with an intact ion's.", "ωB97M-V": 2.18, "PBE0-D3(BJ)": 2.25, "r²SCAN-D4": 2.15, "B2GP-PLYP-D3(BJ)": 2.06, "CCSD(T)": 2.08}], "agreement": {"margin": 0.05, "all methods": {"on_each_member's_sign": {"agree": 4, "disagree": 0}, "on_each_pair's_order": {"agree": 6, "disagree": 0}}, "PBE0-D3(BJ) against ωB97M-V": {"on_each_member's_sign": {"agree": 4, "disagree": 0}, "on_each_pair's_order": {"agree": 6, "disagree": 0}, "mean_difference": 0.0425, "mean_absolute_difference_as_percent_of_the_mean_size": 1.5, "mean_absolute_difference_in_changes_between_members_as_percent_of_their_mean_size": 4.5}, "r²SCAN-D4 against ωB97M-V": {"on_each_member's_sign": {"agree": 4, "disagree": 0}, "on_each_pair's_order": {"agree": 6, "disagree": 0}, "mean_difference": 0.005, "mean_absolute_difference_as_percent_of_the_mean_size": 0.7, "mean_absolute_difference_in_changes_between_members_as_percent_of_their_mean_size": 4.7}, "B2GP-PLYP-D3(BJ) against ωB97M-V": {"on_each_member's_sign": {"agree": 4, "disagree": 0}, "on_each_pair's_order": {"agree": 6, "disagree": 0}, "mean_difference": -0.0475, "mean_absolute_difference_as_percent_of_the_mean_size": 1.7, "mean_absolute_difference_in_changes_between_members_as_percent_of_their_mean_size": 7.4}, "CCSD(T) against ωB97M-V": {"on_each_member's_sign": {"agree": 4, "disagree": 0}, "on_each_pair's_order": {"agree": 6, "disagree": 0}, "mean_difference": -0.025, "mean_absolute_difference_as_percent_of_the_mean_size": 1.2, "mean_absolute_difference_in_changes_between_members_as_percent_of_their_mean_size": 8.1}}}]}